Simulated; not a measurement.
{"formula": "SrBiMn2O6", "space_group": "I4mm", "property": "relaxed structure and formation energy", "method": {"name": "r²SCAN+U (U = 1.7 eV on Mn)", "program": "dft", "known_error": "On oxides and halides with a U in our tests, it missed measured formation enthalpies by 0.03 eV per atom and volumes by 1% on average. Its competing phases and elements may have used any of our builds. Put on one zero, their energies agreed within 0.13 meV per atom in nine of ten, but about one magnetic run in fifty ended in another state."}, "notes": ["A learned potential took the relaxation's first steps, and DFT finished it. No distortion of lower symmetry was looked for, except any that an order of spins or orbitals brings, so the crystal may be unstable against one.", "The values with spin–orbit coupling rest on a further run, with no atom moved and the spins started along c. All the others leave it out. In our tests on four compounds of Pb, formation energies lay 0.12 eV per atom below measured enthalpies on average without the coupling, and 0.03 below with it.", "The hull is built from a list of measured and predicted phases of these elements, in the same method. Most of those were relaxed by a learned potential and then loosely by DFT, which in a few left the potential's cell as it was.", "The energies of the metals with a U, and of O₂, F₂ and Cl₂, each have a shift that is fitted to measured formation enthalpies.", "The states at the Fermi level are averaged over about 0.1 eV.", "A label such as O1 counts that element's sites, in the structure's order.", "The formation energy is relative to fcc Sr (ferromagnetic in r²SCAN, unlike the real metal; the moments lower that metal by about 8 meV per Sr atom), rhombohedral Bi, Mn's fitted energy and O₂'s fitted energy.", "The relaxed crystal is itself among the listed phases, one from the Materials Project.", "r²SCAN+U can choose the wrong magnetic order, or give one to a crystal that really has none."], "caution": "Some of these results are doubtful; see the notes after them.", "structure": {"cell": {"a": 5.478, "c": 7.802}, "sites": [["Sr", "2a", 0, 0, 0], ["Bi", "2a", 0, 0, 0.4554], ["Mn", "4b", 0, 0.5, 0.2566], ["O", "4b", 0, 0.5, 0.0129], ["O", "8c", 0.238, 0.238, 0.2738]], "relaxed_in": "r²SCAN+U (U = 1.7 eV on Mn)", "before_relaxation": {"source": "a calculated one from the Materials Project", "space_group": "I4mm", "cell": {"a": 5.55, "c": 7.951}, "sites": [["Sr", "2a", 0, 0, 0], ["Bi", "2a", 0, 0, 0.4556], ["Mn", "4b", 0, 0.5, 0.258], ["O", "4b", 0, 0.5, 0.0144], ["O", "8c", 0.2379, 0.2379, 0.2769]]}}, "values": {"formation_energy_eV_per_atom": -2.111, "energy_above_hull_meV_per_atom": 18, "band_gap_eV": 0.0, "states_at_fermi_level_per_eV_per_atom": 0.1, "unenhanced_sommerfeld_coefficient_mJ_per_K2_per_mol_of_atoms": 0.23, "density_g_per_cm3": 7.13, "volume_Å3_per_atom": 11.71, "magnetic_order": "ferromagnetic", "kind_of_order_is_decided_in_this_method": true, "net_moment_μB_per_formula_unit": 7.0, "formation_energy_with_spin_orbit_eV_per_atom": -2.065, "band_gap_with_spin_orbit_eV": 0.0, "states_at_fermi_level_with_spin_orbit_per_eV_per_atom": 0.1, "dimensions_of_bonding": 3, "is_polar": true, "nearest_neighbours_Å": {"Mn–O": 1.9, "Bi–O": 2.33, "Sr–O": 2.69}, "neighbours": {"Sr": "12 O (4 at 2.69, 4 at 2.74 and 4 at 2.82 Å) [SrO₁₂ cuboctahedron]", "Bi": "8 O (4 at 2.33 and 4 at 2.78 Å) [4 more O at 3.21 Å]", "Mn": "6 O (1 at 1.90, 4 at 1.94 and 1 at 2.00 Å) [MnO₆ octahedron, angles 84 to 95°]", "O1": "2 Mn at 1.90 and 2.00 Å (180° apart), 2 Sr at 2.74 Å and 2 Bi at 2.78 Å", "O2": "2 Mn at 1.94 Å (170° apart), 1 Bi at 2.33 Å and 2 Sr at 2.69 and 2.82 Å"}, "shortest_distances_of_other_pairs_Å": {"Bi–Mn": 3.15, "Sr–Mn": 3.33, "Sr–Bi": 3.55, "Mn–Mn": 3.87}, "lowest_mixture_of_other_formulas": [{"formula": "SrMnO3", "space_group": "C222_1", "share_of_atoms": 0.5, "formation_energy_eV_per_atom": -2.551, "structure_is_from": "the Materials Project"}, {"formula": "Bi2O3", "space_group": "P2_1/c", "share_of_atoms": 0.2, "formation_energy_eV_per_atom": -1.373, "structure_is_from": "the Materials Project"}, {"formula": "BiMn2O5", "space_group": "Pbam", "share_of_atoms": 0.16, "formation_energy_eV_per_atom": -1.814, "structure_is_from": "the Materials Project"}, {"formula": "Mn3O4", "space_group": "I4_1/amd", "share_of_atoms": 0.14, "formation_energy_eV_per_atom": -2.061}], "energy_above_that_mixture_meV_per_atom": 18}, "notes_on_the_results": {"notes": ["Through its 12 O, Sr shares faces with 5 Bi and 8 Mn, and corners with 12 Sr. Through its 8 O, Bi shares faces with 5 Sr and 4 Mn, and corners with 4 Bi and 4 Mn. Through its 6 O, Mn shares faces with 4 Sr and 2 Bi, and corners with 2 Bi and 6 Mn (Mn–O–Mn 170 to 180°).", "Another structure of this formula, one from the Materials Project in space group Cm, lies 7 meV per atom below the crystal. That structure has a formation energy of −2.118 eV per atom and 11.7 Å³ per atom, and is listed with 20 atoms in its primitive cell. On its own mesh of k-points, that structure's gap is zero in r²SCAN+U (a full calculation may find another magnetic order, and a gap that differs by about 1 eV).", "Occupations of the d shells' natural orbitals, out of 1 for each spin, with U = 1.7 eV on Mn: Mn, majority 0.99 × 3, 0.64 × 2 and minority 0.23 × 2, 0.11, 0.10, 0.09.", "The electrons with a U may settle in several states, and this is the lowest that a search found in this cell.", "The crystal comes out as a metal with its U, which suits insulators: a U favours moments, and an order of charges or orbitals that would open a gap can be missed."]}, "run_times": {"relaxation_and_ground_state": ["r²SCAN+U single point (10 atoms, 75 k-points, spin-polarised): 12 s on 4 vCPUs (AMD EPYC).", "r²SCAN+U search for the lowest filling of the orbitals, 3 runs (spin-polarised, light settings): from 7 s (10 atoms, 3×3×3 k-mesh) to 18 s (20 atoms, 18 k-points) on 4 vCPUs (AMD EPYC), summing to 33 s.", "r²SCAN+U single point, 22 runs (spin-polarised): from 7 s (10 atoms, 75 k-points, light settings) to 30 s (10 atoms, 9×9×9 k-mesh) on 4 vCPUs (AMD EPYC), summing to 5.9 min.", "r²SCAN+U single point, 3 runs (spin-polarised): from 14 s (20 atoms, 108 k-points, light settings) to 37 s (40 atoms, 128 k-points, light settings) on 16 vCPUs (AMD EPYC), summing to 70 s.", "r²SCAN+U relaxation, 5 runs (spin-polarised): from 14 s (10 atoms, 7×7×7 k-mesh, 5 steps) to 38 s (20 atoms, 245 k-points, 6 steps) on 16 vCPUs (AMD EPYC), summing to 2.1 min.", "r²SCAN+U single point (10 atoms, 6×6×6 k-mesh, spin-polarised, light settings): 62 s on 4 vCPUs (AMD EPYC).", "r²SCAN+U single point (20 atoms, 108 k-points, spin-polarised, light settings): 16 s on 16 vCPUs (AMD EPYC).", "r²SCAN+U single point with band energies (10 atoms, 9×9×9 k-mesh, bands at 163 k-points, spin-polarised): 20 s on 16 vCPUs (AMD EPYC).", "r²SCAN+U single point with band energies (10 atoms, 9×9×9 k-mesh, bands at 3 k-points, spin-polarised): 27 s on 4 vCPUs (AMD EPYC).", "r²SCAN+U single point with density of states (10 atoms, 6×6×6 k-mesh, 12×12×12 k-mesh for the density of states, spin-polarised): 22 s on 16 vCPUs (AMD EPYC).", "r²SCAN+U+SOC single point with density of states (10 atoms, 6×6×6 k-mesh, 12×12×12 k-mesh for the density of states): 34 s on 16 vCPUs (AMD EPYC).", "Together these used 1.8 vCPU-hours."]}}